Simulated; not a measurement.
{"formula": "Li7Cu2N3", "space_group": "R-3m", "property": "effective masses", "method": {"name": "r²SCAN without spin–orbit coupling or phonons, as the bare bands' conductivity masses, averaged over each edge's carriers at 300 K", "program": "The DFT code and BoltzTraP2 26.3.1"}, "notes": ["A carrier's mass is the harmonic mean over directions.", "The distance to the next band is the least at one k-point, among the states within 0.1 eV of the edge.", "Spin–orbit coupling splits a degenerate valence top, and can make the holes' density-of-states mass lighter.", "Coordinates of k are in the reciprocal axes of the conventional cell."], "caution": "Some of these results are doubtful; see the notes after them.", "values": {"electron_mass_mₑ": 0.24, "electron_masses_by_direction_mₑ": {"in the ab plane": 0.31, "along c": 0.16}, "electron_density_of_states_mass_mₑ": 0.59, "effective_density_of_conduction_states_at_300_K_per_cm3": 1.1e+19, "conduction_bottom_at": "zone-boundary point k = (0.5, 0, 0.5)", "distance_to_the_next_conduction_band_eV": 2.06, "hole_mass_mₑ": 1.7, "hole_masses_by_direction_mₑ": {"in the ab plane": 2.3, "along c": 1.2}, "hole_density_of_states_mass_mₑ": 2.8, "effective_density_of_valence_states_at_300_K_per_cm3": 1.2e+20, "valence_top_at": "zone-boundary point k = (0, 0, 1.5)", "distance_to_the_next_valence_band_eV": 0.0}, "structure": {"cell": {"a": 6.331, "c": 11.074}, "sites": [["Li", "3a", 0, 0, 0], ["Li", "18g", 0.334, 0, 0.5], ["Cu", "6c", 0, 0, 0.3335], ["N", "3b", 0, 0, 0.5], ["N", "6c", 0, 0, 0.1676]], "relaxed_in": "r²SCAN", "starting_structure": "a calculated one from the Materials Project"}, "ground_state": {"method": "r²SCAN", "program": "dft", "energy_above_hull_meV_per_atom": 11, "magnetic_order": "none"}, "notes_on_the_results": {"notes": ["Two bands meet at the valence top, to within 5 meV.", "The gap of these bands, 0.32 eV, is well under HSE06's with spin–orbit coupling, 1.05, so a light band's mass is probably too light.", "The remaining notes are on the crystal's structure and ground state.", "In r²SCAN, a gap as narrow as this crystal's is often half the real one, or less."], "on_the_method": {"known_error": "These bands' gap is far from HSE06's, which our tests don't cover, and a light band's mass can then be off by a factor of two or more."}}, "run_times": {"this_property": ["r²SCAN single point with band energies (12 atoms, 175 k-points, bands at 58 k-points): 12 s on 4 vCPUs (Intel Xeon).", "r²SCAN single point with band energies, 5 runs (12 atoms, 175 k-points): from 4 s (bands at 187 k-points) to 12 s (bands at 162 k-points) on 16 vCPUs, summing to 41 s.", "BoltzTraP2, band interpolation and Boltzmann transport (12 atoms, 3 bands, 531 irreducible k-points): 28 s on 4 vCPUs (Intel Xeon).", "Together these used 14 vCPU-minutes."]}}